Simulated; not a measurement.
{"material": "P6₃/mmc Sm(0001) on P4/nmm Ta₂Se(001)", "family": "joints between two conductors", "design": {"substrate": "Ta2Se", "film": "Sm", "fit": 1}, "method": "One abrupt interface between two stoichiometric slabs in vacuum, at 0 K, with the film strained to the substrate. Indices are on the axes of each space group's standard setting. Each crystal was relaxed beforehand in r²SCAN+rVV10 in VASP. The learned potential PET-MAD ranked its faces and endings, and with D3 chose the arrangement, and but for magnetic metals and some other magnets set the film's thinning and inner displacements and each slab's far face, which DFT holds as they are. r²SCAN+rVV10 in our DFT code (PAW, 480 eV, dipole correction) relaxed up to 6 Å on each side of the interface, and the same atoms of each slab alone, for up to three pairs of endings. The values are those of the pair with the highest work of separation less the cost of its two cuts, which is the potential's less what the bare slabs gain in DFT.", "check_against_measurements": {"summary": "The works were compared with published values for 30 pairs. The 6 pairs of solid elements, whose values rest on estimated surface energies, were 0.27 J/m² off (root mean square), but the 24 of a metal on a carbide, nitride or boride, mostly measured as liquid drops and then raised by 28% (the median by which the solid metals' calculated surface energies exceed their liquids' measured surface tensions), were 1.3 J/m² too high on average, and their differences hardly beat predicting none (1.15 against 1.26 J/m²). The work functions of 41 faces, nearly all of elements, were 0.31 eV off, and 0.11 eV too low on average. Works between other compounds, and the distance, are unchecked. About a fifth of the library was added after this comparison: most of its magnets, ordered alloys and semimetals, every crystal of over 24 atoms, and those with Pr, Nd or a noble gas.", "properties": {"work of separation": {"bar": "missed, with an error in a change of 1.18 J/m², against a bar of 0.45 and 1.44 for predicting no change", "least_change_taken_as_resolved": "1.45 J/m²"}, "contact potential": {"bar": "missed, with an error in a change of 0.41 eV, against a bar of 0.30 and 0.82 for predicting no change", "least_change_taken_as_resolved": "0.45 eV"}}}, "known_limit": "Where our DFT code holds a lanthanide's 4f shell in the core, it uses pslibrary's PAW files with an added f projector. That projector was set by agreement with VASP, so a repeat in VASP isn't wholly independent.", "warnings": ["The 4f electrons of Sm are held in the core, as for a trivalent atom, by pslibrary's PAW files with an added f projector that was set by agreement with VASP.", "Nothing tests how far the two crystals would react in time, or whether this interface could be grown. Other faces, endings or oxygen contents can give very different values."], "substrate": {"formula": "Ta2Se", "space_group": "P4/nmm", "lattice_lengths_A": [3.366, 3.366, 9.98], "face": "(001)", "cells_in_the_ending": 1, "outer_planes_before_relaxing": "Se, Ta at 1.2 Å, Ta at 2.8 Å", "on_the_relaxed_bare_face": "each element's outermost atom lies at a depth of 0.0 Å for Se and 1.2 Å for Ta", "bare_work_function_eV": 3.73}, "film": {"formula": "Sm", "space_group": "P6_3/mmc", "lattice_lengths_A": [3.631, 3.631, 11.685], "face": "(0001)", "cells_in_the_ending": 1, "outer_planes_before_relaxing": "Sm, Sm at 2.9 Å", "note": "The lattice lengths are the unstrained crystal's, and the bare levels the strained film's.", "bare_work_function_eV": 3.36}, "fit": "12 cells of Sm(0001) on 12 of Ta₂Se(001), with [1-210] along [130], in 136.0 Å² and 192 atoms; the film is strained by +3.1% and −3.7% in the plane and +0.3% along its normal", "values": {"work_of_separation_J_per_m2": 1.66, "shortest_distance_across_A": 2.77, "contact_potential_eV": -0.37}, "standard_errors": {}, "definitions": {"work_of_separation_J_per_m2": "The energy to part the interface into two relaxed slabs, with the film still strained.", "shortest_distance_across_A": "The shortest distance between an atom of the substrate and one of the film.", "contact_potential_eV": "The film's work function less the substrate's, on the bare faces that join."}, "search": ["the learned potential PET-MAD, with D3's dispersion, relaxed 32 placings, and has a work of separation of 1.92 J/m² for this one", "Ta₂Se ends, before relaxing and in one cell of its face, in Se, Ta at 1.2 Å, Ta at 2.8 Å", "Sm ends, before relaxing and in one cell of its face, in Sm, Sm at 2.9 Å", "the potential has no spin, and was given Y in place of Sm"], "other_endings": [], "bonding": "shortest distance across 2.77 Å (Sm–Se, the film's atom first); contacts within 1.17 times their covalent radii and 0.7 Å of both atoms' shortest: Sm–Se 19.9 per nm² at 2.77–3.53 Å, Sm–Ta 1.5 per nm² at 3.41–3.58 Å", "structure": {"cell_A": [[3.366, 10.099, 0.0], [-13.466, 0.0, 0.0], [0.0, 0.0, 43.2]], "symbols": "Se Ta Ta Ta Ta Se Se Ta Ta Ta Ta Se Se Ta Ta Ta Ta Se Se Ta Ta Ta Ta Se Se Ta Ta Ta Ta Se Se Ta Ta Ta Ta Se Se Ta Ta Ta Ta Se Se Ta Ta Ta Ta Se Se Ta Ta Ta Ta Se Se Ta Ta Ta Ta Se Se Ta Ta Ta Ta Se Se Ta Ta Ta Ta Se Se Ta Ta Ta Ta Se Se Ta Ta Ta Ta Se Se Ta Ta Ta Ta Se Se Ta Ta Ta Ta Se Se Ta Ta Ta Ta Se Se Ta Ta Ta Ta Se Se Ta Ta Ta Ta Se Se Ta Ta Ta Ta Se Se Ta Ta Ta Ta Se Se Ta Ta Ta Ta Se Se Ta Ta Ta Ta Se Se Ta Ta Ta Ta Se Sm Sm Sm Sm Sm Sm Sm Sm Sm Sm Sm Sm Sm Sm Sm Sm Sm Sm Sm Sm Sm Sm Sm Sm Sm Sm Sm Sm Sm Sm Sm Sm Sm Sm Sm Sm Sm Sm Sm Sm Sm Sm Sm Sm Sm Sm Sm Sm", "substrate_atoms": 144, "positions_from_the_learned_potential_A": [[-10.1, 1.69, 7.6], [-5.05, 10.1, 8.81], [-10.1, 1.68, 10.41], [-8.42, 0.0, 11.93], [-10.1, 1.68, 13.56], [-8.42, 0.0, 14.77], [-10.1, 1.68, 17.55], [-8.42, 0.0, 18.76], [-10.1, 1.68, 20.39], [-8.42, 0.01, 21.92], [-10.12, 1.68, 23.59], [-8.38, 0.0, 24.79], [-10.1, 5.05, 7.6], [-8.42, 3.36, 8.81], [-10.1, 5.05, 10.41], [-8.42, 3.37, 11.93], [-10.1, 5.05, 13.56], [-8.42, 3.37, 14.77], [-10.1, 5.05, 17.55], [-8.42, 3.37, 18.76], [-10.1, 5.05, 20.39], [-8.43, 3.34, 21.91], [-10.13, 5.0, 23.5], [-8.44, 3.43, 24.81], [-10.1, 8.42, 7.6], [-8.42, 6.73, 8.81], [-10.1, 8.42, 10.41], [-8.42, 6.73, 11.93], [-10.1, 8.42, 13.56], [-8.42, 6.73, 14.77], [-10.1, 8.42, 17.55], [-8.42, 6.73, 18.76], [-10.1, 8.42, 20.39], [-8.43, 6.73, 21.88], [-10.09, 8.39, 23.48], [-8.36, 6.66, 24.67], [-6.74, 1.69, 7.6], [-1.69, 10.1, 8.81], [-6.73, 1.68, 10.41], [-5.05, 0.0, 11.93], [-6.73, 1.68, 13.56], [-5.05, 0.0, 14.77], [-6.73, 1.68, 17.55], [-5.05, 0.0, 18.76], [-6.73, 1.68, 20.39], [-1.69, 10.09, 21.91], [-6.75, 1.7, 23.53], [-4.99, 0.12, 24.73], [-6.74, 5.05, 7.6], [-5.05, 3.36, 8.81], [-6.73, 5.05, 10.41], [-5.05, 3.37, 11.93], [-6.73, 5.05, 13.56], [-5.05, 3.37, 14.77], [-6.73, 5.05, 17.55], [-5.05, 3.37, 18.76], [-6.73, 5.05, 20.39], [-5.03, 3.36, 21.88], [-6.74, 5.05, 23.43], [-5.12, 3.47, 24.68], [-6.74, 8.42, 7.6], [-5.05, 6.73, 8.81], [-6.73, 8.42, 10.41], [-5.05, 6.73, 11.93], [-6.73, 8.42, 13.56], [-5.05, 6.73, 14.77], [-6.73, 8.42, 17.55], [-5.05, 6.73, 18.76], [-6.73, 8.42, 20.39], [-5.04, 6.75, 21.9], [-6.69, 8.41, 23.51], [-5.07, 6.7, 24.81], [-3.37, 1.69, 7.6], [1.68, 10.1, 8.81], [-3.37, 1.68, 10.41], [-1.68, 0.0, 11.93], [-3.37, 1.68, 13.56], [-1.68, 0.0, 14.77], [-3.37, 1.68, 17.55], [-1.68, 0.0, 18.76], [-3.37, 1.68, 20.39], [-1.69, 0.0, 21.89], [-3.37, 1.72, 23.49], [1.71, 10.09, 24.64], [-3.37, 5.05, 7.6], [-1.69, 3.36, 8.81], [-3.37, 5.05, 10.41], [-1.68, 3.37, 11.93], [-3.37, 5.05, 13.56], [-1.68, 3.37, 14.77], [-3.37, 5.05, 17.55], [-1.68, 3.37, 18.76], [-3.37, 5.05, 20.39], [-1.66, 3.38, 21.92], [-3.35, 5.11, 23.5], [-1.82, 3.4, 24.77], [-3.37, 8.42, 7.6], [-1.69, 6.73, 8.81], [-3.37, 8.42, 10.41], [-1.68, 6.73, 11.93], [-3.37, 8.42, 13.56], [-1.68, 6.73, 14.77], [-3.37, 8.42, 17.55], [-1.68, 6.73, 18.76], [-3.37, 8.42, 20.39], [-1.67, 6.74, 21.93], [-3.34, 8.42, 23.56], [-1.65, 6.81, 24.87], [-0.0, 1.69, 7.6], [-8.42, 10.1, 8.81], [0.0, 1.68, 10.41], [-11.78, 0.0, 11.93], [-0.0, 1.68, 13.56], [-11.78, 0.0, 14.77], [-0.0, 1.68, 17.55], [-11.78, 0.0, 18.76], [-0.0, 1.68, 20.39], [-11.78, 0.02, 21.91], [-0.01, 1.69, 23.56], [-8.41, 9.96, 24.76], [-0.0, 5.05, 7.6], [-11.79, 3.36, 8.81], [0.0, 5.05, 10.41], [-11.78, 3.37, 11.93], [0.0, 5.05, 13.56], [-11.78, 3.37, 14.77], [0.0, 5.05, 17.55], [-11.78, 3.37, 18.76], [0.0, 5.05, 20.39], [-11.79, 3.36, 21.93], [-0.0, 5.06, 23.61], [-11.86, 3.29, 24.87], [-0.0, 8.42, 7.6], [1.68, 6.73, 8.81], [0.0, 8.42, 10.41], [1.68, 6.73, 11.93], [-0.0, 8.42, 13.56], [1.68, 6.73, 14.77], [-0.0, 8.42, 17.55], [1.68, 6.73, 18.76], [-0.0, 8.42, 20.39], [1.66, 6.72, 21.92], [0.01, 8.41, 23.56], [1.83, 6.71, 24.82], [0.93, 4.77, 35.6], [-0.69, 3.47, 32.8], [-1.23, 5.52, 29.87], [-0.48, 3.45, 27.17], [-8.89, 5.61, 35.6], [-10.51, 4.31, 32.8], [-11.02, 6.45, 29.82], [-10.39, 4.49, 26.97], [-5.25, 6.45, 35.6], [-6.86, 5.15, 32.8], [-7.4, 7.11, 29.75], [-6.81, 5.07, 26.77], [-1.6, 7.29, 35.6], [-3.22, 5.99, 32.8], [-3.79, 7.89, 29.85], [-3.27, 5.75, 27.0], [2.05, 8.13, 35.6], [0.43, 6.83, 32.8], [-0.12, 8.88, 29.93], [0.28, 6.81, 27.13], [-7.77, 8.98, 35.6], [-9.39, 7.67, 32.8], [-9.78, 9.78, 29.91], [-9.42, 7.89, 26.95], [-4.12, 9.82, 35.6], [-5.74, 8.52, 32.8], [-9.57, 0.4, 29.88], [-5.77, 8.47, 27.04], [-3.84, 0.56, 35.6], [-2.09, 9.36, 32.8], [-5.98, 1.2, 29.86], [-2.24, 9.07, 27.15], [-0.2, 1.4, 35.6], [-1.81, 0.1, 32.8], [-2.27, 2.2, 29.93], [-1.8, 0.09, 27.37], [-10.02, 2.24, 35.6], [-11.63, 0.94, 32.8], [-12.02, 3.09, 29.91], [-11.54, 1.17, 27.17], [-6.37, 3.09, 35.6], [-7.98, 1.78, 32.8], [-8.46, 3.81, 29.79], [-8.01, 1.72, 27.08], [-2.72, 3.93, 35.6], [-4.34, 2.62, 32.8], [-4.9, 4.56, 29.77], [-4.31, 2.32, 27.07]], "relaxed_positions_A": [[-10.1, 1.69, 7.6], [-5.05, 10.1, 8.81], [-10.1, 1.68, 10.41], [-8.42, 0.0, 11.93], [-10.1, 1.68, 13.56], [-8.42, 0.0, 14.77], [-10.1, 1.68, 17.55], [-8.42, 0.0, 18.76], [-10.1, 1.68, 20.39], [-8.41, 0.01, 21.93], [-10.12, 1.68, 23.64], [-8.4, 0.0, 24.8], [-10.1, 5.05, 7.6], [-8.42, 3.36, 8.81], [-10.1, 5.05, 10.41], [-8.42, 3.37, 11.93], [-10.1, 5.05, 13.56], [-8.42, 3.37, 14.77], [-10.1, 5.05, 17.55], [-8.42, 3.37, 18.76], [-10.1, 5.05, 20.39], [-8.43, 3.35, 21.92], [-10.13, 5.0, 23.52], [-8.44, 3.41, 24.82], [-10.1, 8.42, 7.6], [-8.42, 6.73, 8.81], [-10.1, 8.42, 10.41], [-8.42, 6.73, 11.93], [-10.1, 8.42, 13.56], [-8.42, 6.73, 14.77], [-10.1, 8.42, 17.55], [-8.42, 6.73, 18.76], [-10.1, 8.42, 20.39], [-8.42, 6.73, 21.88], [-10.1, 8.39, 23.49], [-8.35, 6.68, 24.69], [-6.74, 1.69, 7.6], [-1.69, 10.1, 8.81], [-6.73, 1.68, 10.41], [-5.05, 0.0, 11.93], [-6.73, 1.68, 13.56], [-5.05, 0.0, 14.77], [-6.73, 1.68, 17.55], [-5.05, 0.0, 18.76], [-6.73, 1.68, 20.39], [-1.69, 10.1, 21.92], [-6.75, 1.72, 23.59], [-5.03, 0.09, 24.75], [-6.74, 5.05, 7.6], [-5.05, 3.36, 8.81], [-6.73, 5.05, 10.41], [-5.05, 3.37, 11.93], [-6.73, 5.05, 13.56], [-5.05, 3.37, 14.77], [-6.73, 5.05, 17.55], [-5.05, 3.37, 18.76], [-6.73, 5.05, 20.39], [-5.04, 3.36, 21.89], [-6.74, 5.04, 23.46], [-5.08, 3.47, 24.71], [-6.74, 8.42, 7.6], [-5.05, 6.73, 8.81], [-6.73, 8.42, 10.41], [-5.05, 6.73, 11.93], [-6.73, 8.42, 13.56], [-5.05, 6.73, 14.77], [-6.73, 8.42, 17.55], [-5.05, 6.73, 18.76], [-6.73, 8.42, 20.39], [-5.04, 6.75, 21.9], [-6.7, 8.41, 23.53], [-5.06, 6.7, 24.78], [-3.37, 1.69, 7.6], [1.68, 10.1, 8.81], [-3.37, 1.68, 10.41], [-1.68, 0.0, 11.93], [-3.37, 1.68, 13.56], [-1.68, 0.0, 14.77], [-3.37, 1.68, 17.55], [-1.68, 0.0, 18.76], [-3.37, 1.68, 20.39], [-1.69, 0.0, 21.9], [-3.36, 1.7, 23.54], [1.7, 10.08, 24.68], [-3.37, 5.05, 7.6], [-1.69, 3.36, 8.81], [-3.37, 5.05, 10.41], [-1.68, 3.37, 11.93], [-3.37, 5.05, 13.56], [-1.68, 3.37, 14.77], [-3.37, 5.05, 17.55], [-1.68, 3.37, 18.76], [-3.37, 5.05, 20.39], [-1.66, 3.37, 21.92], [-3.34, 5.1, 23.49], [-1.78, 3.41, 24.77], [-3.37, 8.42, 7.6], [-1.69, 6.73, 8.81], [-3.37, 8.42, 10.41], [-1.68, 6.73, 11.93], [-3.37, 8.42, 13.56], [-1.68, 6.73, 14.77], [-3.37, 8.42, 17.55], [-1.68, 6.73, 18.76], [-3.37, 8.42, 20.39], [-1.67, 6.75, 21.93], [-3.34, 8.43, 23.6], [-1.64, 6.79, 24.85], [-0.0, 1.69, 7.6], [-8.42, 10.1, 8.81], [0.0, 1.68, 10.41], [-11.78, 0.0, 11.93], [0.0, 1.68, 13.56], [-11.78, 0.0, 14.77], [0.0, 1.68, 17.55], [-11.78, 0.0, 18.76], [0.0, 1.68, 20.39], [-11.78, 0.02, 21.91], [-0.02, 1.68, 23.62], [-8.42, 9.99, 24.74], [-0.0, 5.05, 7.6], [-11.79, 3.36, 8.81], [0.0, 5.05, 10.41], [-11.78, 3.37, 11.93], [0.0, 5.05, 13.56], [-11.78, 3.37, 14.77], [0.0, 5.05, 17.55], [-11.78, 3.37, 18.76], [0.0, 5.05, 20.39], [-11.79, 3.36, 21.94], [0.01, 5.07, 23.63], [-11.85, 3.32, 24.85], [-0.0, 8.42, 7.6], [1.68, 6.73, 8.81], [0.0, 8.42, 10.41], [1.68, 6.73, 11.93], [0.0, 8.42, 13.56], [1.68, 6.73, 14.77], [0.0, 8.42, 17.55], [1.68, 6.73, 18.76], [0.0, 8.42, 20.39], [1.66, 6.72, 21.92], [0.02, 8.41, 23.61], [1.8, 6.71, 24.81], [0.95, 4.74, 35.84], [-0.67, 3.44, 33.04], [-1.23, 5.5, 30.06], [-0.45, 3.45, 27.25], [-8.87, 5.59, 35.84], [-10.49, 4.28, 33.04], [-11.02, 6.37, 30.05], [-10.38, 4.36, 27.1], [-5.22, 6.43, 35.84], [-6.84, 5.13, 33.04], [-7.42, 7.12, 29.94], [-6.85, 5.01, 26.87], [-1.58, 7.27, 35.84], [-3.19, 5.97, 33.04], [-3.78, 7.91, 30.05], [-3.26, 5.72, 27.02], [2.07, 8.11, 35.84], [0.45, 6.81, 33.04], [-0.1, 8.88, 30.17], [0.3, 6.77, 27.23], [-7.75, 8.95, 35.84], [-9.36, 7.65, 33.04], [-9.83, 9.72, 30.1], [-9.48, 7.8, 27.05], [-4.1, 9.79, 35.84], [-5.72, 8.49, 33.04], [-9.6, 0.41, 30.07], [-5.73, 8.43, 27.12], [-3.82, 0.54, 35.84], [-2.07, 9.33, 33.04], [-5.98, 1.21, 30.1], [-2.18, 9.02, 27.26], [-0.17, 1.38, 35.84], [-1.79, 0.08, 33.04], [-2.29, 2.2, 30.12], [-1.83, 0.11, 27.44], [-9.99, 2.22, 35.84], [-11.61, 0.92, 33.04], [-12.06, 3.03, 30.11], [-11.58, 1.1, 27.27], [-6.35, 3.06, 35.84], [-7.96, 1.76, 33.04], [-8.46, 3.82, 30.02], [-8.01, 1.68, 27.21], [-2.7, 3.9, 35.84], [-4.31, 2.6, 33.04], [-4.91, 4.58, 29.93], [-4.39, 2.23, 27.17]], "largest_force_eV_per_A": 0.064}, "run_times": ["structure search with the learned potential PET-MAD and D3 (192 atoms): 203 s on 16 vCPUs (AMD EPYC).", "r²SCAN+rVV10 relaxation of a slab in our DFT code, 2 runs (144 to 192 atoms): 328 to 1,182 s each on 16 vCPUs (AMD EPYC).", "r²SCAN+rVV10 single point of a slab in our DFT code, 2 runs (144 to 192 atoms): 246 to 466 s each on 60 vCPUs (AMD EPYC, Intel Xeon).", "r²SCAN+rVV10 relaxation of a slab in our DFT code (48 atoms): 194 s on 16 vCPUs (AMD EPYC).", "r²SCAN+rVV10 single point of a slab in our DFT code (48 atoms): 313 s on 16 vCPUs (AMD EPYC)."]}